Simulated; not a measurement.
{"formula": "Li4MnSi2O7", "space_group": "Cc", "property": "magnetic ground state among collinear orders", "method": {"name": "r²SCAN+U (U = 1.7 eV on Mn)", "program": "dft", "known_error": "On oxides and halides with a U in our tests, it told rightly whether a magnet has a net moment or is an antiferromagnet in 158 of 184, missed measured ordered moments by 0.3 μB on average, and gave an order to 10 of 11 that really have none. Its competing phases and elements may have used any of our builds. Put on one zero, their energies agreed within 0.13 meV per atom in nine of ten, but about one magnetic run in fifty ended in another state."}, "notes": ["The moments are spins alone, and a site's is that within a sphere whose radius is about 0.4 of its atom's shortest bond.", "A label such as O1 counts that element's sites, in the structure's order.", "In our tests on oxides of divalent Mn or Ni, the gap in r²SCAN with a U was mostly too narrow, by up to 1.8 eV."], "caution": "Some of these results are doubtful; see the notes after them.", "values": {"magnetic_order": "ferromagnetic", "kind_of_order_is_decided_in_this_method": false, "net_moment_μB_per_formula_unit": 5.0, "magnetisation_T": 0.41, "site_moments_μB": {"Mn": 4.04, "O1": 0.03, "O5": 0.04, "O6": 0.03, "O7": 0.04}, "list_of_orders": [{"order": "spins opposed in none of the Mn–Mn pairs at 4.36 Å, all at 5.42 Å and half at 7.18 Å", "energy_meV_per_magnetic_atom": -0.5}, {"order": "spins opposed in all of the Mn–Mn pairs at 4.36 Å, all at 5.42 Å and half at 7.18 Å", "energy_meV_per_magnetic_atom": -0.3}, {"order": "spins opposed in none of the Mn–Mn pairs at 4.36 Å, none at 5.42 Å and all at 7.18 Å", "energy_meV_per_magnetic_atom": -0.1}, {"order": "spins opposed in half of the Mn–Mn pairs at 4.36 Å, none at 5.42 Å and all at 7.18 Å", "energy_meV_per_magnetic_atom": 0.0}, {"order": "parallel spins", "energy_meV_per_magnetic_atom": 0}]}, "structure": {"cell": {"a": 13.293, "b": 5.417, "c": 8.017, "beta": 95.31}, "sites": [["Li", "4a", 0, 0.1466, 0], ["Li", "4a", 0.0698, 0.3232, 0.3526], ["Li", "4a", 0.198, 0.3414, 0.0701], ["Li", "4a", 0.2711, 0.1896, 0.4238], ["Mn", "4a", 0.4255, 0.1589, 0.1469], ["Si", "4a", 0.1417, 0.17, 0.7103], ["Si", "4a", 0.3503, 0.3365, 0.775], ["O", "4a", 0.0551, 0.3122, 0.8073], ["O", "4a", 0.1135, 0.1156, 0.1764], ["O", "4a", 0.1651, 0.3159, 0.5435], ["O", "4a", 0.2504, 0.1857, 0.8427], ["O", "4a", 0.3183, 0.3777, 0.2403], ["O", "4a", 0.3831, 0.1986, 0.6075], ["O", "4a", 0.4424, 0.316, 0.9219]], "relaxed_in": "r²SCAN+U (U = 1.7 eV on Mn)", "starting_structure": "a calculated one from the Materials Project"}, "ground_state": {"method": "r²SCAN+U", "program": "dft", "energy_above_hull_meV_per_atom": 13}, "notes_on_the_results": {"notes": ["By their coarse meshes of k-points, the list's energies can be several meV off.", "The lowest orders that were compared lie within 1 meV per magnetic atom of each other, so in this method the crystal would order only below about 10 K, if at all, unless other pairs of spins couple more strongly.", "The magnetic order is undecided, since the lowest states are too close to rank with confidence. One of them has opposed spins and no net moment, and the values are for another.", "No state is clearly lower than this one, of those found from eight collinear starts. The list's distances and energies, per Mn, are from rougher runs with fewer k-points, on the structure relaxed from parallel spins. With the full k-points, and relaxed only where that promised a gain, the best other state lies 0.5 meV per Mn lower. That is so slight that parallel spins are shown by convention. The gap depends on the order: in r²SCAN+U and on the same k-points, another state, with opposed spins and no net moment, has a gap that is 0.27 eV wider. The list leaves out further states, from 0.0 up."]}}